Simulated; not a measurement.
{"formula": "Al4Sb3As", "space_group": "P-43m", "property": "a dopant's or impurity's charge states, levels and formation energy", "of": {"defect": "O on Sb's site"}, "series": ["Guests on Sb's site in Al4Sb3As (P-43m)", "O on Sb's site in different crystals"], "results": {"r²SCAN+rVV10": {"method": {"name": "r²SCAN+rVV10 supercell at one k-point, searched from several starting structures in PBEsol, corrected for its size, and set against HSE06's band edges, with the energies of the states that are stable or nearly so from a larger supercell of 96 atoms at four k-points", "program": "VASP 6.6.1 for the supercells and the alignment of the band edges, and our DFT code for the host's permittivities, gap in HSE06 and competing phases, with our own scripts for the search, the relaxations and the size correction", "known_error": "As it's run here, 16 levels of single donors were 0.12 eV from measured ones on average, or 39% of their mean depth. It gave no value for 4 more, which may be the harder ones. The tests of the method as it's run here weren't blind: the calculation, and our rules for which values count, were refined after results on those cases had been seen, though nothing was fitted to them. With earlier builds and no larger supercell, a blind test missed our pass mark on 20 donors, whose depths were 0.15 eV from measured ones on average (75% of the mean depth). Formation energies were checked only for 8 interstitial 3d metals in Si, and were 0.43 eV (16%) from measured ones on average, and mostly too low.", "formation_energies": "They are VASP's, all raised by 0.18 eV, which is our DFT code's difference from it on single points at a charge of −1, each with its own elements. That is because VASP's PAW files here are lighter."}, "values": {"host_band_gap_in_HSE06_eV": 1.42, "stable_charges": [1, -1], "transition_levels": [{"charges": "+1/-1", "above_valence_band_eV": 0.62, "below_conduction_band_eV": 0.8}], "formation_energy_with_fermi_level_at_valence_band_top_eV": {"+1": 2.73, "0": 3.46, "-1": 3.98, "-2": 6.08}, "formation_energy_with_fermi_level_in_mid_gap_eV": 3.26, "growth_for_these_energies": {"favours_the_defect": "most", "chemical_potentials_from_elements_at_0_K_eV": {"O": -5.61, "Sb": -0.48}, "in_equilibrium_with": ["the phases into which the crystal would decompose, in its place", "elemental Al", "solid AlSb from the Materials Project", "solid Al₂O₃ from the Materials Project"]}, "capture_of_a_carrier": {"check_of_the_relaxation_energy": {"method": "r²SCAN+rVV10 in VASP, on its own structures, corrected for each cell's size", "in_the_first_supercell_at_one_k_point_eV": 0.51, "in_96_atoms_with_four_k_points_eV": 0.44, "note": "If the defect's level is nearly degenerate, those four can hide a real Jahn–Teller distortion, and that cell's value may itself be too low."}, "charge_before": 0, "captures": "hole", "zero_phonon_line_eV": 0.74, "relaxation_energy_eV": 0.51, "mean_phonon_energy_meV": 25, "huang_rhys_factor": 20.1, "classical_barrier_to_nonradiative_capture_eV": 0.03, "emission_peak_if_radiative_eV": null, "emission_width_at_300_K_eV": null}}, "bader_charges": {"method": "Bader's partition of r²SCAN+rVV10's density in our DFT code, on VASP's structures and spins, in units of e. They are usually much smaller than formal charges.", "by_the_cell's_charge": {"+1": {"guest": -1.79, "atom_that_it_replaces": -1.87, "nearest_neighbours": [{"element": "Al", "count": 3, "mean_charge": 2.02, "in_the_perfect_crystal": 1.91}]}, "−1": {"guest": -1.73, "atom_that_it_replaces": -1.87, "nearest_neighbours": [{"element": "Al", "count": 2, "mean_charge": 2.14, "in_the_perfect_crystal": 1.91}]}}}, "second_code": {"method": "Our DFT code repeated the stable states in r²SCAN+rVV10 as single points on VASP's structures and spins, with its own PAW files and its own energies of the elements. It then searched each for a lower electronic state, with the spin free and the atoms held. The structures, the band edges, any change in a larger supercell and any hydrogen-like estimate are taken from the first calculation, so those aren't checked.", "levels_above_valence_band": {"(+1/−1)": {"VASP_eV": 0.62, "dft_eV": 0.64, "difference_as_percent_of_the_gap": 0.7}}, "formation_energy_from_the_elements_in_mid_gap": {"VASP_eV": -2.05, "dft_eV": -1.87, "difference_as_percent": 8.7}, "search_by_charge": {"+1": "It found no state more than 0.05 eV lower.", "−1": "It found no state more than 0.05 eV lower."}}, "g0w0": {"method": "Our DFT code ran G₀W₀ from r²SCAN, without spin–orbit coupling, on the host's own cell, with a k-mesh of 4×4×4, and on the defect's closed shells, with the supercell's 48 sites and one k-point. A closed shell's quasiparticle gives the level with the atoms held, and our own code corrects that for the cell's size, taking its charge as a point. VASP's energy of the relaxation that follows is added where an electron leaves, and subtracted where one arrives. A level that takes several electrons at once is the mean of its steps. These levels weren't converged in the cell's size or checked against measurements, and a d or f level can depend strongly on the functional from which G₀W₀ starts.", "host's_gap_eV": 1.66, "levels": {"(+1/−1)": {"r²SCAN+rVV10's_level_as_percent_of_HSE06's_gap": 44, "G₀W₀'s_level_above_its_valence_band_eV": 0.69, "as_percent_of_its_gap": 41, "steps": [{"from_charge": 1, "to_charge": 0, "G₀W₀'s_level_with_the_atoms_held_eV": 1.4, "r²SCAN+rVV10's_relaxation_energy_eV": 0.38, "change_in_a_larger_supercell_eV": -0.1}, {"from_charge": -1, "to_charge": 0, "G₀W₀'s_level_with_the_atoms_held_eV": 0.04, "r²SCAN+rVV10's_relaxation_energy_eV": 0.42, "change_in_a_larger_supercell_eV": 0.01}]}}}}, "HSE06": {"method": {"name": "HSE06 supercell at one k-point, with the atoms relaxed from where r²SCAN+rVV10 left them after a search in PBEsol, and corrected for its size, with r²SCAN+rVV10's changes of energy in a larger supercell of 96 atoms at four k-points", "program": "Our DFT code, after the semilocal runs in VASP 6.6.1, with our own scripts for the search, the relaxations and the size correction", "known_error": "As it's run here, 19 levels of single donors were 0.10 eV from measured ones on average, or 32% of their mean depth. It gave no value for 1 more, which may be the harder ones. The tests of the method as it's run here weren't blind: the calculation, and our rules for which values count, were refined after results on those cases had been seen, though nothing was fitted to them. With an earlier build of VASP, no larger supercell and the atoms held, a blind test missed our pass mark on 20 donors, whose depths were 0.13 eV from measured ones on average (59% of the mean depth)."}, "values": {"host_band_gap_eV": 1.42, "stable_charges": [1, -1], "transition_levels": [{"charges": "+1/-1", "above_valence_band_eV": 0.6, "below_conduction_band_eV": 0.83}]}}, "DD-RSH-CAM": {"method": {"name": "DD-RSH-CAM supercell at one k-point, with the atoms relaxed from where r²SCAN+rVV10 left them after a search in PBEsol, and corrected for its size, with r²SCAN+rVV10's changes of energy in a larger supercell of 96 atoms at four k-points", "program": "Our DFT code, after the semilocal runs in VASP 6.6.1, with our own scripts for the search, the relaxations and the size correction", "known_error": "As it's run here, 20 levels of single donors were 0.15 eV from measured ones on average, or 50% of their mean depth, and mostly too deep. The tests of the method as it's run here weren't blind: the calculation, and our rules for which values count, were refined after results on those cases had been seen, though nothing was fitted to them. With an earlier build of VASP, no larger supercell and the atoms held, a blind test missed our pass mark on 17 donors, whose depths were 0.19 eV from measured ones on average (79% of the mean depth)."}, "values": {"host_band_gap_eV": 1.47, "stable_charges": [1, -1], "transition_levels": [{"charges": "+1/-1", "above_valence_band_eV": 0.6, "below_conduction_band_eV": 0.87}]}}}, "agreement": "The functionals r²SCAN+rVV10, HSE06 and DD-RSH-CAM agree that this defect can turn positive (a donor level) or negative (an acceptor level), and that it is stable at a charge of +1 and −1. A level counts here however deep it is, and needn't dope the crystal. The one level that can be compared is (+1/−1): r²SCAN+rVV10, HSE06 and DD-RSH-CAM put it 44%, 42% and 41% of the way up their gaps, and differ by 3% of the gap. These results aren't independent: the hybrids start from r²SCAN+rVV10's structures and spins, or from each other's, and try no other charge, and r²SCAN+rVV10 takes HSE06's band edges.", "formation_energy_from_the_elements_in_mid_gap": {"about": "The guest comes from its element at 0 K, and any atom that it replaces returns to its own, so no compound limits their chemical potentials. The Fermi level is in the middle of HSE06's gap, and each method has its own lowest charge there. The elements have r²SCAN's structures and magnetic orders in each method, but for weak moments and moves worth under 0.05 eV, and any change that r²SCAN found in a larger supercell is added in each. Unless it's noted otherwise, the r²SCAN and rev-vdW-DF2 values are VASP's, shifted by our DFT code's difference from it on single points in r²SCAN. The HSE06 value comes from the same code and supercells as its levels, with no dispersion forces. The rev-vdW-DF2 value comes from single points in VASP on r²SCAN's structures and spins, at each charge within 0.5 eV of the lowest in r²SCAN. HSE06's and rev-vdW-DF2's formation energies haven't been checked against measurements.", "r²SCAN+rVV10": {"program": "VASP, shifted towards our DFT code", "charge": -1, "energy_eV": -1.87}, "HSE06": {"program": "our DFT code", "charge": -1, "energy_eV": -1.59, "by_charge_with_fermi_level_at_valence_band_top_eV": {"+1": -2.08, "−1": -0.88}}, "rev-vdW-DF2": {"program": "VASP, shifted towards our DFT code", "charge": -1, "energy_eV": -2.38}, "agreement": {"on_the_sign": "they agree", "spread_eV": 0.79, "spread_as_percent_of_the_mean_size": 41}}, "explaining_quantities": {"about": "These are for the first supercell, and the charges that came out stable, except those whose energy is only an estimate. Each functional relaxes from the last one's structure, and stops once it's predicted to gain under 8 meV more (16 in r²SCAN, after its first step), so distances may be a few hundredths of an Å off its own minimum, or still the last one's. One k-point can split bonds that should be equal, by as much as 6% for a soft centre in a narrow gap, and so a splitting of that size doesn't show a real distortion. A guest's move off its site may be false too. Orbitals are Kohn–Sham ones at the supercell's one k-point, which misses the band edges, and count from that functional's own valence-band top with no correction for the cell's charge, so they aren't transition levels. The nearest atoms needn't all be bonded.", "host_band_edges_on_r²SCAN+rVV10's_structure_with_the_mean_potentials_aligned": {"r²SCAN+rVV10": {"valence_band_top_eV": 0.0, "conduction_band_bottom_eV": 1.13}, "HSE06": {"valence_band_top_eV": -0.26, "conduction_band_bottom_eV": 1.17}}, "host_static_permittivity_in_r²SCAN_principal_values": [11.3, 11.3, 11.3], "r²SCAN+rVV10": {"moments_and_shares": "within VASP's atomic spheres", "nearest_atoms_of_the_replaced_atom_Å": {"Al": [2.65, 2.65, 2.65, 2.65]}, "by_charge": {"+1": {"no_atom_moved_in_this_functional": true, "nearest_atoms_Å": {"Al": [1.92, 1.93, 1.95], "As": [3.66]}, "guest_off_its_site_Å": 0.66, "largest_move_of_a_host_atom_Å": 0.61, "the_cell's_moment_μB": 0, "highest_filled_orbital": {"eV": -0.47, "percent_on_the_guest": 0}, "lowest_empty_orbital": {"eV": 1.09, "percent_on_the_guest": 8}}, "-1": {"no_atom_moved_in_this_functional": true, "nearest_atoms_Å": {"Al": [1.75, 1.75, 3.12, 3.12]}, "guest_off_its_site_Å": 1.16, "largest_move_of_a_host_atom_Å": 0.75, "the_cell's_moment_μB": 0, "highest_filled_orbital": {"eV": -0.24, "percent_on_the_guest": 5}, "lowest_empty_orbital": {"eV": 1.63, "percent_on_the_guest": 2}}}}, "HSE06": {"moments_and_shares": "Hirshfeld's and Voronoi's, in our DFT code", "nearest_atoms_of_the_replaced_atom_Å": {"Al": [2.65, 2.65, 2.65, 2.65]}, "by_charge": {"+1": {"nearest_atoms_Å": {"Al": [1.92, 1.93, 1.95], "As": [3.66]}, "guest_off_its_site_Å": 0.67, "largest_move_of_a_host_atom_Å": 0.61, "the_cell's_moment_μB": 0, "highest_filled_orbital": {"eV": -0.5, "percent_on_the_guest": 0}, "lowest_empty_orbital": {"eV": 1.47, "percent_on_the_guest": 8}}, "-1": {"nearest_atoms_Å": {"Al": [1.74, 1.74, 3.15, 3.15]}, "guest_off_its_site_Å": 1.16, "largest_move_of_a_host_atom_Å": 0.75, "the_cell's_moment_μB": 0, "highest_filled_orbital": {"eV": -0.26, "percent_on_the_guest": 3}, "lowest_empty_orbital": {"eV": 1.96, "percent_on_the_guest": 1}}}}, "DD-RSH-CAM": {"moments_and_shares": "Hirshfeld's and Voronoi's, in our DFT code", "nearest_atoms_of_the_replaced_atom_Å": {"Al": [2.65, 2.65, 2.65, 2.65]}, "by_charge": {"+1": {"nearest_atoms_Å": {"Al": [1.91, 1.92, 1.95], "As": [3.65]}, "guest_off_its_site_Å": 0.66, "largest_move_of_a_host_atom_Å": 0.62, "the_cell's_moment_μB": 0, "highest_filled_orbital": {"eV": -0.5, "percent_on_the_guest": 0}, "lowest_empty_orbital": {"eV": 1.51, "percent_on_the_guest": 8}}, "-1": {"nearest_atoms_Å": {"Al": [1.72, 1.72, 3.18, 3.18]}, "guest_off_its_site_Å": 1.18, "largest_move_of_a_host_atom_Å": 0.74, "the_cell's_moment_μB": 0, "highest_filled_orbital": {"eV": -0.26, "percent_on_the_guest": 2}, "lowest_empty_orbital": {"eV": 2.01, "percent_on_the_guest": 1}}}}}, "structure": {"host": {"relaxed_in": "r²SCAN+rVV10", "relaxed_by": "our DFT code", "cell": {"a": 6.035}, "sites": [["Al", "4e", 0.2401, 0.2401, 0.2401], ["Sb", "3c", 0, 0.5, 0.5], ["As", "1a", 0, 0, 0]], "starting_structure": "an ordered model of a disordered alloy, made by putting other elements into a structure from the Materials Project or the Crystallography Open Database and relaxing it with the learned potential PET-OMat"}, "defect_in_r²SCAN+rVV10": {"supercell_vectors_Å": [[-6.035, -6.035, 6.035], [-6.035, 6.035, 6.035], [-6.035, 0.0, -12.07]], "the_16_nearest_atoms_from_the_guest_by_charge_Å": {"+1": [["Al", 1.37, 0.95, 0.95], ["Al", -0.89, -1.44, 0.91], ["Al", -0.89, 0.92, -1.48], ["As", 0.33, 2.58, 2.58], ["Sb", -2.65, 2.59, -0.37], ["Sb", -2.62, -0.37, 2.63], ["Al", 2.09, -2.25, -2.3], ["As", 0.31, -3.2, 2.47], ["Sb", 3.2, -0.36, 2.49], ["Sb", 3.21, 2.49, -0.38], ["As", 0.32, 2.47, -3.24], ["Sb", -2.53, -3.23, -0.37], ["Sb", -2.53, -0.38, -3.24], ["Al", -1.09, 4.08, 1.17], ["Al", -1.06, 1.18, 4.12], ["Al", -4.24, 1.14, 1.18]], "-1": [["Al", -1.14, -1.22, 0.52], ["Al", 1.12, 1.23, 0.55], ["Al", -0.91, 1.02, -2.8], ["Al", 0.96, -1.04, -2.78], ["As", -0.06, 2.98, 1.93], ["As", -0.03, -3.0, 1.92], ["Sb", 3.02, -0.01, 1.95], ["Sb", -3.04, -0.02, 1.95], ["Al", 1.41, -1.57, 3.38], ["Sb", 2.71, -2.71, -1.21], ["Sb", -2.71, 2.7, -1.29], ["Sb", -2.73, -2.76, -1.16], ["Sb", 2.8, 2.77, -1.06], ["Al", -1.66, 1.72, 3.41], ["Al", -1.46, 4.37, 0.38], ["Al", 1.41, -4.39, 0.41]]}}}, "notes": {"on all the methods": ["Charges from +1 to −3 were calculated, in a supercell of 48 atoms whose images lie 10.5 Å apart. There, at one mean-value k-point, away from Γ, VASP relaxed 57 defect structures with PBEsol, and then, with r²SCAN+rVV10, the best at each charge that the defect held. A relaxation stops, often at its first step in the second functional, once it is predicted to gain under 4 meV more in the first or 8 meV in the second (16 after its first step), and that gain is counted. One that runs out of steps may have up to 50 meV left. The size correction (after Kumagai and Oba) uses a static permittivity of 11.3. Of the structures in PBEsol, 28 began from random distortions, at charges of +1, 0 and −1. Where PBEsol left other forms near the best there, the lowest few were relaxed in r²SCAN+rVV10 too. Last, six in PBEsol began from the best structure of a nearby charge. That stage, with its finds carried to nearby charges, lowered the first supercell's own state by 0.14 eV at −1 and 0.10 eV at −2.", "Only the nearest neighbours are listed, so longer bonds may be left out.", "Every value leaves out spin–orbit coupling, which in r²SCAN+rVV10 narrows the host's gap by 0.18 eV (16%).", "The host was relaxed with its symmetry kept. On a coarser k-mesh that both codes took, VASP's gap with the supercell's PAW files differs from our DFT code's in HSE06 by +0.018 eV (+1.3%), and in DD-RSH-CAM by +0.088 eV (+6.0%). The conduction-band bottom is set by our DFT code's gap, so depths below it from VASP's cells would change by as much against VASP's own.", "DD-RSH-CAM's share of exact exchange comes from the electronic permittivity in r²SCAN, and wasn't made self-consistent. Fitted to the screening in the random-phase approximation on r²SCAN's bands, its inverse range is 1.16 Å⁻¹.", "The search can still miss a lower structure. In 91 settled defects of a random sample, twelve further random starting structures at each charge that they held lowered the least energy at some Fermi level by over 0.1 eV in 11, in r²SCAN's first supercell. The median of those falls was 0.4 eV (17% of the gap), and the largest 1.9 eV. Counting unstable charges too, 27 of 424 states fell by over 0.1 eV. This record's values include no such further random structures.", "At a charge of −1 and −2, the stage with random starts replaced the search's earlier state, for a gain of under 0.5 eV. That earlier state didn't go on to any larger supercell or hybrid, where it could be the lower. ", "To scale any error here, 0.1 eV is 7% of this crystal's gap in HSE06. The tests and other runs of ours that the methods' notes cite mostly used earlier builds of the programs."], "on r²SCAN+rVV10": ["Aligned by the mean electrostatic potential, HSE06's valence-band top lies 0.26 eV below r²SCAN+rVV10's, and its conduction-band bottom 0.04 eV above r²SCAN+rVV10's, whose gap is 1.13 eV with the supercell's settings. Unless it is said below, a deep level stays put while those edges move, so its depth changes by that edge's shift.", "With r²SCAN+rVV10, VASP also relaxed the states that are stable or nearly so in a larger supercell, of 96 atoms whose images lie 14.8 Å apart, and corrected them likewise. That changed their energies by −0.03 eV at +1, −0.13 eV at 0 and −0.13 eV at −1. In that cell they and the perfect crystal were last relaxed with four k-points in place of one, which by itself changed their energies by up to 0.06 eV. The results include those changes, while the structures and the relaxation that follows a capture are the first cell's. Any other charge takes the change of the nearest one that was repeated. Counting from the valence-band top, the first cell alone gave (+1/−1) at 0.67 eV. A still larger cell might move the formation energy by up to as much again, either way.", "The level (+1/−1) takes more than one electron at once (negative U), and there the charge 0 lies 0.11 eV higher.", "At a charge of +1, it has 3 Al at 1.92 to 1.95 Å, where Sb had 4 Al at 2.65 Å (of which 1 Al is now 3.84 Å away), and lies 0.7 Å off the site. At a charge of −1, it has 2 Al at 1.75 Å, where Sb had 4 Al at 2.65 Å (of which 2 Al are now 3.12 Å away), and lies 1.2 Å off the site, and 2 Al atoms have moved 0.7 to 0.8 Å towards the defect's site.", "These energies put the crystal 26 meV per atom above its competing phases of other formulas, which is within the functional's error, so it is taken as level with them, which narrows the chemical potentials' range or fixes them.", "At a charge of 0 the defect can capture a hole from the valence-band top, which frees 0.74 eV. The atoms then move, by 4.2 amu^½ Å in mass-weighted distance, and give 0.51 eV to phonons, so the emission peaks at 0.23 eV. Of that relaxation, 0.03 eV is the correction for the cell's size, mostly for the ions' polarisation beyond it. The motion and its forces are only those within the cell. By the forces that set off that motion, the phonons' mean energy is 25 meV, and so the Huang–Rhys factor is 20. That makes the band 0.27 eV wide at half its height in the cold, and 0.39 eV at 300 K. The two states' parabolas cross 0.03 eV up, which is the classical barrier to capture without light. Any error in HSE06's gap passes into these energies. This capture is at the level (+1/0), 0.74 eV above the valence-band top and 0.69 eV below the conduction-band bottom. That isn't among the levels above, since the state at a charge of 0 misses being stable by 0.11 eV where it comes nearest. In that state, with one unpaired electron and 37% of the atoms' spin on one Al, it has 3 Al at 1.90 to 1.94 Å, where Sb had 4 Al at 2.65 Å (of which 1 Al is now 3.30 Å away), and lies 0.7 Å off the site. Stiff modes rule the phonons' mean energy, so the Huang–Rhys factor is a lower bound. By these energies so much of what the capture frees goes to phonons that it would hardly give light, so its peak and width are only for information. In our tests of an earlier version of this method in GaN, emission peaks were 0.15 to 0.9 eV too low, or 4 to 26% of its gap.", "With the Fermi level at the valence-band top, the formation energy is 8.28 eV at a charge of −3. By these runs that charge is never stable, and in a larger cell the defect may not keep it.", "O₂ is taken as no richer than at 1000 K and 1 bar, and all else is at 0 K.", "At a charge of −2, where it isn't stable, the last carriers may be the band's own, which only so small a cell holds near the defect.", "The chemical potentials rest on energies at 0 K in r²SCAN+rVV10, by our DFT code, of the elements, the host and any competing phases, each relaxed within its symmetry and searched for lower magnetic states in small cells. Those phases were picked from lists of known and predicted crystals by earlier calculations and learned potentials' estimates, so one may have been missed. Unmeasured cells that seem to be only the host with a little of the guest weren't counted."], "on HSE06": ["Our DFT code then relaxed the perfect cell and five of the defect's structures in HSE06, on the same lattice but without dispersion forces. The perfect cell's atoms moved by up to 0.01 Å, which gained 0.00 eV, and the defect's structures were given the same moves beforehand. The valence-band top and the gap of 1.42 eV are HSE06's by our DFT code for the crystal's own cell, whose atoms were relaxed likewise, but on a k-mesh and with its symmetry kept. That hardly changed the gap.", "At each structure's end our DFT code searched for a lower electronic state, with the net spin free. The atoms were held in that search, so it can miss a state that is lower only once they have moved. For the states that count it found none more than 0.03 eV lower.", "With r²SCAN+rVV10, VASP also relaxed the states that are stable or nearly so in a larger supercell, of 96 atoms whose images lie 14.8 Å apart, and corrected them likewise. That changed their energies by −0.03 eV at +1, −0.13 eV at 0 and −0.13 eV at −1. In that cell they and the perfect crystal were last relaxed with four k-points in place of one, which by itself changed their energies by up to 0.06 eV. HSE06 wasn't run in that cell, and its energies at those charges are given the same changes. Any other charge takes the change of the nearest one that was repeated.", "As the Fermi level rises through the gap, the defect's charge goes from +1 to −1. (+1/−1) lies 0.60 eV above the valence-band top and 0.83 eV below the conduction-band bottom. It takes more than one electron at once (negative U), and there the charge 0 lies 0.19 eV higher.", "Counting from the valence-band top, the study from r²SCAN+rVV10's energies, in the same gap, has (+1/−1) at 0.63 eV.", "At a charge of +1, it has 3 Al at 1.92 to 1.95 Å, where Sb had 4 Al at 2.65 Å (of which 1 Al is now 3.87 Å away), and lies 0.7 Å off the site. At a charge of −1, it has 2 Al at 1.74 Å, where Sb had 4 Al at 2.65 Å (of which 2 Al are now 3.15 Å away), and lies 1.2 Å off the site, and 2 Al atoms have moved 0.7 Å towards the defect's site.", "The defect's own relaxation in HSE06 gained 0.01 eV at +1, 0.01 eV at 0, 0.01 eV at −1, 0.01 eV at −2 and 0.01 eV at −3.", "The following capture's numbers are only for information, and aren't settled, since one of its two states isn't counted as stable. At a charge of 0 the defect can capture a hole from the valence-band top, which frees 0.79 eV. The atoms then move, by 3.9 amu^½ Å in mass-weighted distance, and give 0.54 eV to phonons, so the emission peaks at 0.25 eV. Of that relaxation, 0.03 eV is the correction for the cell's size, mostly for the ions' polarisation beyond it. The motion and its forces are only those within the cell. By the forces that set off that motion, the phonons' mean energy is 26 meV, and so the Huang–Rhys factor is 20. That makes the band 0.28 eV wide at half its height in the cold, and 0.41 eV at 300 K. The two states' parabolas cross 0.03 eV up, which is the classical barrier to capture without light. Any error in HSE06's gap passes into these energies. This capture is at the level (+1/0), 0.79 eV above the valence-band top and 0.64 eV below the conduction-band bottom. That isn't among the levels above, since the state at a charge of 0 misses being stable by 0.19 eV where it comes nearest. In that state, with one unpaired electron and 39% of the atoms' spin on one Al, it has 3 Al at 1.89 to 1.94 Å, where Sb had 4 Al at 2.65 Å (of which 1 Al is now 3.35 Å away), and lies 0.7 Å off the site."], "on DD-RSH-CAM": ["Our DFT code then relaxed the perfect cell and five of the defect's structures in DD-RSH-CAM, on the same lattice but without dispersion forces. The perfect cell's atoms moved by up to 0.01 Å, which gained 0.00 eV, and the defect's structures were given the same moves beforehand. The valence-band top and the gap of 1.47 eV are DD-RSH-CAM's by our DFT code for the crystal's own cell, whose atoms were relaxed likewise, but on a k-mesh and with its symmetry kept. That hardly changed the gap. DD-RSH-CAM's share of exact exchange falls from 100% at short range to 10% at long range, which is the inverse of the crystal's electronic permittivity, and is half way between at 0.4 Å.", "At each structure's end our DFT code searched for a lower electronic state, with the net spin free. The atoms were held in that search, so it can miss a state that is lower only once they have moved. For the states that count it found none more than 0.03 eV lower.", "With r²SCAN+rVV10, VASP also relaxed the states that are stable or nearly so in a larger supercell, of 96 atoms whose images lie 14.8 Å apart, and corrected them likewise. That changed their energies by −0.03 eV at +1, −0.13 eV at 0 and −0.13 eV at −1. In that cell they and the perfect crystal were last relaxed with four k-points in place of one, which by itself changed their energies by up to 0.06 eV. DD-RSH-CAM wasn't run in that cell, and its energies at those charges are given the same changes. Any other charge takes the change of the nearest one that was repeated.", "As the Fermi level rises through the gap, the defect's charge goes from +1 to −1. (+1/−1) lies 0.60 eV above the valence-band top and 0.87 eV below the conduction-band bottom. It takes more than one electron at once (negative U), and there the charge 0 lies 0.18 eV higher.", "Counting from the valence-band top, the study from r²SCAN+rVV10's energies, in HSE06's gap of 1.4 eV, has (+1/−1) at 0.63 eV. That puts (+1/−1) 0.80 eV below HSE06's conduction-band bottom.", "At a charge of +1, it has 3 Al at 1.91 to 1.95 Å, where Sb had 4 Al at 2.65 Å (of which 1 Al is now 3.85 Å away), and lies 0.7 Å off the site. At a charge of −1, it has 2 Al at 1.72 Å, where Sb had 4 Al at 2.65 Å (of which 2 Al are now 3.18 Å away), and lies 1.2 Å off the site, and 2 Al atoms have moved 0.7 Å towards the defect's site.", "The defect's own relaxation in DD-RSH-CAM gained 0.02 eV at +1, 0.02 eV at 0, 0.04 eV at −1, 0.04 eV at −2 and 0.02 eV at −3.", "The following capture's numbers are only for information, and aren't settled, since one of its two states isn't counted as stable. At a charge of 0 the defect can capture a hole from the valence-band top, which frees 0.78 eV. The atoms then move, by 3.7 amu^½ Å in mass-weighted distance, and give 0.50 eV to phonons, so the emission peaks at 0.28 eV. Of that relaxation, 0.03 eV is the correction for the cell's size, mostly for the ions' polarisation beyond it. The motion and its forces are only those within the cell. By the forces that set off that motion, the phonons' mean energy is 26 meV, and so the Huang–Rhys factor is 19. That makes the band 0.27 eV wide at half its height in the cold, and 0.39 eV at 300 K. The two states' parabolas cross 0.04 eV up, which is the classical barrier to capture without light. Any error in DD-RSH-CAM's gap passes into these energies. This capture is at the level (+1/0), 0.78 eV above the valence-band top and 0.69 eV below the conduction-band bottom. That isn't among the levels above, since the state at a charge of 0 misses being stable by 0.18 eV where it comes nearest. In that state, with one unpaired electron and 37% of the atoms' spin on one Al, it has 3 Al at 1.87 to 1.92 Å, where Sb had 4 Al at 2.65 Å (of which 1 Al is now 3.39 Å away), and lies 0.8 Å off the site."]}, "run_times": ["HSE06 single point, with a search for lower states, in our DFT code, 2 runs (48 atoms): 136 to 768 s each on 8 vCPUs (Intel Xeon).", "HSE06 relaxation, with a search for lower states, in our DFT code, 6 runs (48 atoms): 378 to 1,212 s each on 8 vCPUs (Intel Xeon).", "HSE06 band edges of the host in our DFT code, 2 runs (8 atoms): 8 to 11 s each on 16 vCPUs (AMD EPYC).", "HSE06 relaxation of the host's own cell in our DFT code (8 atoms): 12 s on 8 vCPUs (Intel Xeon).", "DD-RSH-CAM single point, with a search for lower states, in our DFT code, 2 runs (48 atoms): 492 to 914 s each on 8 vCPUs (Intel Xeon).", "DD-RSH-CAM relaxation, with a search for lower states, in our DFT code, 6 runs (48 atoms): 301 to 2,444 s each on 8 vCPUs (AMD EPYC, Intel Xeon).", "DD-RSH-CAM band edges of the host in our DFT code, 2 runs (8 atoms): 24 to 34 s each on 16 vCPUs (AMD EPYC, Intel Xeon).", "DD-RSH-CAM relaxation of the host's own cell in our DFT code (8 atoms): 22 s on 8 vCPUs (Intel Xeon).", "HSE06 single point of a reference in our DFT code, 2 runs (2 atoms): 10 to 36 s each on 8 vCPUs (AMD EPYC).", "r²SCAN+rVV10 single point, with a search for lower states, in our DFT code, 3 runs (48 atoms): 68 to 168 s each on 8 vCPUs (Intel Xeon).", "r²SCAN+rVV10 single point of a reference in our DFT code, 2 runs (2 atoms): 13 to 19 s each on 8 vCPUs (AMD EPYC, Intel Xeon).", "G₀W₀ of the host in our DFT code (8 atoms): 72 s on 16 vCPUs (Intel Xeon).", "G₀W₀ of a doped supercell in our DFT code, 2 runs (48 atoms): 186 to 268 s each on 16 vCPUs (Intel Xeon)."]}